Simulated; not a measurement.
{"formula": "GaSb", "space_group": "F-43m", "property": "an insulator's quasiparticle gap, as photoemission measures it", "method": {"name": "a repeat of G₀W₀, starting from the crystal as relaxed in r²SCAN+rVV10", "program": "VASP 6.6.1", "settings": {"start": "r²SCAN"}, "as_run": ["G₀W₀ was repeated only on a coarser k-mesh and with the smaller bases, with no estimate of the repeat's own error. The corrections for finer meshes and for the largest basis are our DFT code's in both results, and are unchecked."], "by_quantity": ["band gap, least direct gap: G₀W₀ from r²SCAN"], "the_first_calculation_in_general": "One step of many-body perturbation theory corrects a starting functional's band edges for screened exchange and correlation. Excitons, phonons and spin–orbit coupling, which usually lower absorption edges, are left out. Started from r²SCAN it averaged 0.1 eV above 24 simple solids' measured gaps, and started from HSE06 0.3, scattering by 0.2. From r²SCAN, shallow filled d levels left gaps too narrow, by 1.4 eV in CuCl and 0.5 in ZnO, probably partly because our basis is incomplete. Our DFT code calculates the quasiparticle levels. Our own scripts extrapolate them in plane waves and k-points, interpolate the corrections onto the crystal's denser bands, and for heavy atoms may estimate spin–orbit coupling from its effect in r²SCAN."}, "notes": ["VASP repeated G₀W₀ from r²SCAN on the ground state's structure, with its own PAW files, on 128 k-points. VASP also repeated the runs that extrapolate the basis, up to a cutoff of 400 eV in the screening, on a coarse mesh. The corrections for finer meshes and higher cutoffs are our DFT code's."], "caution": "Some of these results are doubtful; see the notes after them.", "values": {"band_gap_by_G₀W₀_from_r²SCAN_in_eV": 1.03, "least_direct_gap_by_G₀W₀_from_r²SCAN_in_eV": 1.03, "excess_of_the_least_direct_gap_over_the_band_gap_by_G₀W₀_from_r²SCAN_in_eV": 0}, "structure": {"cell": {"a": 6.104}, "sites": [["Ga", "4a", 0, 0, 0], ["Sb", "4c", 0.25, 0.25, 0.25]], "relaxed_in": "r²SCAN+rVV10", "starting_structure": "a calculated one from the Materials Project"}, "notes_on_the_results": {"notes": ["Band gap by G₀W₀: 1.03 eV with VASP's runs in place of those of our DFT code, against 0.92 from our DFT code alone.", "G₀W₀ was repeated only on a coarser k-mesh and with the smaller bases, with no estimate of the repeat's own error. The corrections for finer meshes and for the largest basis are our DFT code's in both results, and are unchecked."]}, "run_times": {"this_calculation": ["VASP, G₀W₀@r²SCAN quasiparticle energies with their ground state, 4 runs (2 atoms): from 77 s (2×2×2 k-mesh, 144 bands, 100 eV screening cutoff) to 4.0 min (128 k-points, 144 bands, 100 eV screening cutoff) on 16 vCPUs (AMD EPYC), summing to 11 min."]}}